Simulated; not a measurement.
{"formula": "HgSnPo", "space_group": "P4/nmm", "property": "relaxed structure and formation energy", "method": {"name": "r²SCAN+rVV10", "program": "our DFT code", "known_error": "On layered crystals in our tests, it missed measured formation enthalpies by 0.08 eV per atom and volumes by 1.9% on average."}, "notes": ["A learned potential took the relaxation's first steps, and DFT finished it. No distortion of lower symmetry was looked for, except any that an order of spins or orbitals brings, so the crystal may be unstable against one.", "The values with spin–orbit coupling rest on a further run, with no atom moved. All the others leave it out. In our tests on six compounds, our DFT code and VASP differed by 0.01 eV per atom on average in the coupling's effect on the formation energy.", "The hull is built from a list of measured and predicted phases of these elements, in the same method. Most of those were relaxed by a learned potential and then loosely by DFT, which in a few left the potential's cell as it was.", "Without spin–orbit coupling, which lowers free atoms of Tl, Pb, Bi and Po, the cohesive energy is too high.", "The density takes Po's mass number as 209.", "The states at the Fermi level are averaged over about 0.1 eV.", "Nearly all the compounds of Po from which the hull is built are copies of like elements' compounds, so a missing competing phase is likelier than usual.", "Polonium has no stable isotope, so this crystal is radioactive."], "caution": "Some of these results are doubtful; see the notes after them.", "values": {"formation_energy_eV_per_atom": -0.059, "energy_above_hull_meV_per_atom": 40, "cohesive_energy_eV_per_atom": 2.28, "band_gap_eV": 0.0, "states_at_fermi_level_per_eV_per_atom": 0.1, "unenhanced_sommerfeld_coefficient_mJ_per_K2_per_mol_of_atoms": 0.23, "density_g_per_cm3": 9.38, "volume_Å3_per_atom": 31.18, "magnetic_order": "none", "formation_energy_with_spin_orbit_eV_per_atom": 0.002, "band_gap_with_spin_orbit_eV": 0.0, "states_at_fermi_level_with_spin_orbit_per_eV_per_atom": 0.13, "dimensions_of_bonding": 2, "is_polar": false, "nearest_neighbours_Å": {"Sn–Po": 3.03, "Hg–Hg": 3.24}, "neighbours": {"Hg": "4 Hg at 3.24 Å", "Sn": "5 Po (1 at 3.03 and 4 at 3.25 Å)", "Po": "5 Sn (1 at 3.03 and 4 at 3.25 Å) [square pyramid]"}, "shortest_distances_of_other_pairs_Å": {"Hg–Sn": 3.68, "Hg–Po": 3.77}, "lowest_mixture_of_other_formulas": [{"formula": "SnPo", "space_group": "R3m", "share_of_atoms": 0.667, "formation_energy_eV_per_atom": -0.147, "structure_is_by_analogy": true}, {"formula": "Hg", "share_of_atoms": 0.333}], "energy_above_that_mixture_meV_per_atom": 40}, "structure": {"origin_choice": 2, "cell": {"a": 4.586, "c": 8.896}, "sites": [["Hg", "2a", 0.75, 0.25, 0], ["Sn", "2c", 0.25, 0.25, 0.3232], ["Po", "2c", 0.25, 0.25, 0.6632]], "relaxed_in": "r²SCAN+rVV10", "before_relaxation": {"source": "a guess, made by putting other elements into another crystal's structure, with its cell estimated from like compounds, by learned potentials and a fit to DFT's volumes", "space_group": "C2/m", "cell": {"a": 6.625, "b": 6.563, "c": 9.099, "beta": 91.04}, "sites": [["Hg", "4g", 0, 0.2485, 0], ["Sn", "4i", 0.2875, 0, 0.6841], ["Po", "4i", 0.2455, 0, 0.351]]}}, "notes_on_the_results": {"notes": ["The crystal's relaxation began in space group C2/m with 6 atoms in the primitive cell, and ended within 0.03 Å of the higher symmetry of space group P4/nmm.", "The strongest bonds, judged by their lengths, form layers, and the shortest contact between those is Hg–Sn at 3.68 Å.", "The formation energy is relative to solid Hg, grey Sn and simple cubic Po.", "Another structure of this formula, one built by analogy with a form of HgSnTe, in space group C2/m, lies 1 meV per atom above the crystal, which counts as a tie, and has nearly the same volume.", "No lower state came from starting with parallel spins.", "Its electrons could fill whole bands, but these overlap the next by at least 0.71 eV."]}, "run_times": {"relaxation_and_ground_state": ["The learned potential PET-MAD, first guess at the structure, which DFT may not use (6 atoms): 16 s on 4 vCPUs (AMD EPYC).", "Our DFT code, r²SCAN+rVV10 single point, 2 runs (6 atoms): 23 s (192 k-points, light settings) and 34 s (50 k-points, spin-polarised) on 4 vCPUs (Intel Xeon).", "Our DFT code, r²SCAN+rVV10 single point, 2 runs (6 atoms, 192 k-points, spin-polarised, light settings): 13 to 17 s each on 16 vCPUs (Intel Xeon).", "Our DFT code, r²SCAN+rVV10 relaxation, unconverged (6 atoms, 192 k-points, 30 steps): 3.7 min on 16 vCPUs (Intel Xeon).", "Our DFT code, r²SCAN+rVV10 relaxation, 2 runs (6 atoms): 8 s (192 k-points, 2 steps) and 3.2 min (486 k-points, 12 steps) on 16 vCPUs.", "Our DFT code, r²SCAN+rVV10 single point with band energies (6 atoms, 216 k-points, bands at 320 k-points): 13 s on 16 vCPUs (AMD EPYC).", "Our DFT code, r²SCAN+rVV10 single point with density of states (6 atoms, 128 k-points, 1,024-point k-mesh for the density of states): 13 s on 16 vCPUs (Intel Xeon).", "Our DFT code, r²SCAN+rVV10+SOC single point with density of states (6 atoms, 128 k-points, 1,024-point k-mesh for the density of states): 93 s on 16 vCPUs (AMD EPYC).", "Together these used 2.6 vCPU-hours."]}}